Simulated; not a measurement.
{"step": "Mo((CH3)3CNH)((CH3)3CN)(NH)* → Mo((CH3)3CN)2(NH)* + H*", "face": "β-Mo₂N(001)", "about": "Part of a network of reactions for the thermal atomic layer deposition of Mo2N on itself. The slab was cut from the crystal at rev-vdW-DF2's lattice (a = 4.244, c = 7.987 Å), and is 10.3 Å thick, with its lowest 67% of atoms held and Mo and N outermost. In rev-vdW-DF2 it had the lowest surface energy of 12 endings with the film's own formula, of 8 low-index faces that aren't polar, each in its smallest cell. In rev-vdW-DF2's tests of this slab with Cl, CO and an adatom, a finer k-mesh than the energies' moved an energy of adsorption by up to 0.03 eV (1.3%), a wider cell (where the site was the same) by 0.01 eV (0.4%), and more held layers by 0.01 eV (0.6%), where the percentages are of those energies' mean size. In rev-vdW-DF2 3.5% of the bulk crystal's phonon modes are imaginary, down to 125i cm⁻¹, so it may distort, though this slab didn't. By that functional's static energies this ending would take up more N wherever the film is stable, so a lone fragment here binds to a face that would probably be partly covered. Vibrations are taken on a rigid slab, so by the reduced mass the stretch of a bond to one of its N, other than H's, can be a quarter or more too low. The film is taken to be this form of the crystal, though it may grow in another, or be amorphous.", "method": "Plane-wave PAW DFT in our DFT code. rev-vdW-DF2 made the structures and vibrations, from starts that learned potentials proposed, and r²SCAN+rVV10, optB88-vdW and RPBE are single points on those structures. optB88-vdW is close kin to rev-vdW-DF2, so their agreement shows little, and RPBE has no dispersion, so it binds large fragments too weakly. A star marks what is adsorbed. Each fragment is alone in its cell on a clean face, where a film that grows is crowded and rough. Energies are electronic, with no zero-point energy unless they say so. The slab is Mo108N54, with its lowest 108 atoms held, in a cell of 1.62 nm² by 30 Å, with a dipole correction. Its k-mesh is 2×2 shifted for structures and 2×2 shifted for energies, which are extrapolated from a Gaussian smearing of 0.2 eV. Each energy had a search for lower electronic states. rev-vdW-DF2's also tested for a magnet, and the other methods have spin only where it found one. Wavenumbers are with the slab held still, so by the reduced mass the stretch of a bond to one of its atoms is too low, by up to about half where that atom is much the lighter. Reactants and products are each at their lowest found, and apart, from runs that aren't among those timed here. Atoms count as bonded within 1.22 times the sum of their covalent radii plus 0.1 Å, and hollows of different stacking aren't told apart.", "search": "The learned potential PET-MAD began 18 scans and 40 guesses with the bonds half made, and refined the lowest, which it also tried at 24 other places. Another learned potential climbed from 32 copies of the lowest tops. DFT tried 4 of the lowest paths, and a lower one may exist. Moves between sites and conformers are taken to be faster than the step. One calculator jumped between all these structures, which is the likely cause of any warning on its trajectory's energy.", "known_errors": ["Against 15 barriers of small molecules on Ru, Rh, Ir and NiAl, derived from measurements (three are those of functionals that match molecular beams, one of them RPBE), the mean absolute error was 0.41 eV (46% of the mean size) in rev-vdW-DF2, 0.50 (55%) in r²SCAN+rVV10, 0.35 (39%) in optB88-vdW and 0.16 (18%) in RPBE. On average rev-vdW-DF2 put the 7 from the gas 0.56 eV (77%) too low, the 5 splittings on the surface 0.29 eV (31%) too low and the 3 recombinations 0.28 eV (22%) too high. In rev-vdW-DF2, 29 differences between them of over 0.2 eV (0.87 on average) were 58% off, and 86% had the right sign. So rev-vdW-DF2 missed our pass mark (0.2 eV and 25%, with differences under 50% off and 85% right in sign). RPBE met it. Trends between faces are barely tested. No measured case had a halogen, a precursor or a large ligand, or was on Mo or a silicide.", "In all 26 whole reactions that were checked against tabulated enthalpies (of metal halides, carbonyls and RuO₄), all four methods put the way from the gaseous precursor to the film too far uphill, by a mean 1.6 to 1.9 eV a molecule (47% to 57% of the mean size). Their spread doesn't show this error, and how it's shared among the steps is unknown.", "A random 162 steps were searched again on PET-MAD alone, about three times as hard and from another seed. In rev-vdW-DF2 its top was over 0.1 eV lower (about 14% of a typical barrier) in 24, and that much higher in 11. Only 10 of the lower ones were converged saddles that lead to the products, and those were at most 0.5 eV lower.", "As a test of the program alone, VASP made r²SCAN+rVV10 single points on the same structures for 1099 steps of smaller fragments without spin. Its barriers differed from our DFT code's by a mean 0.004 eV (0.6% of their mean size), and by at most 0.03."], "outcome": "The top is a saddle that was converged on DFT's forces, with a negative curvature along its mode. DFT relaxations from its two sides gave the structures before and after it. Those could stop at 0.05 eV/Å, so either may be a shelf and no true minimum.", "top_above_the_reactants_eV": {"rev-vdW-DF2": 1.03, "r²SCAN+rVV10": 1.0, "optB88-vdW": 1.07, "RPBE": 1.14, "range": "0.14 eV, 13% of their mean size (0.07 eV without RPBE)"}, "reaction_energy_eV": {"rev-vdW-DF2": -0.29, "r²SCAN+rVV10": -0.36, "optB88-vdW": -0.21, "RPBE": -0.06, "range": "0.30 eV, 130% of their mean size (0.15 eV without RPBE)", "signs": "agree"}, "rates": {"about": "By transition-state theory, at kT/h over the highest in free energy of the top and the two sides, with no tunnelling, diffusion or count of equivalent paths. Where two fragments meet, a constant is per site, and is to be multiplied by both coverages. The adsorbate's atoms vibrate harmonically on a rigid slab, with imaginary modes and those under 50 cm⁻¹ raised to that, which understates the entropy of what is loosely bound.", "°C": [200, 300, 400], "forward": {"rev-vdW-DF2_zero_point_change_to_the_top_eV": -0.19, "rev-vdW-DF2_prefactor_over_the_top_at_300_°C_per_s": "1.0e+13", "log10_rate_constant_per_s": {"rev-vdW-DF2": [4.0, 5.7, 6.8], "r²SCAN+rVV10": [4.3, 5.9, 7.0], "optB88-vdW": [3.6, 5.3, 6.5], "RPBE": [2.9, 4.7, 6.0], "range": [1.4, 1.2, 1.0], "range_without_RPBE": [0.7, 0.6, 0.5]}}, "backward": {"rev-vdW-DF2_zero_point_change_to_the_top_eV": -0.02, "rev-vdW-DF2_prefactor_over_the_top_at_300_°C_per_s": "1.4e+13", "log10_rate_constant_per_s": {"rev-vdW-DF2": [-0.7, 1.7, 3.5], "r²SCAN+rVV10": [-1.2, 1.3, 3.1], "optB88-vdW": [-0.4, 2.0, 3.7], "RPBE": [0.5, 2.7, 4.3], "range": [1.7, 1.4, 1.2], "range_without_RPBE": [0.8, 0.7, 0.6]}}}, "in_rev-vdW-DF2": {"apart": {"Mo((CH3)3CNH)((CH3)3CN)(NH)*": "Mo to 4 Mo; N to 1 Mo (×3)", "Mo((CH3)3CN)2(NH)*": "Mo to 4 Mo and 1 N; N to 1 Mo (×2); N to 2 Mo", "H*": "H to 4 Mo"}, "along_the_path": {"before": {"eV_against_the_top_on_the_structures_mesh": -0.84, "parting_N15–H16_Å": 1.03, "bonded": "Mo to 4 Mo; H to 1 Mo; N to 1 Mo (×3)"}, "top": {"eV_against_the_top_on_the_structures_mesh": 0.0, "parting_N15–H16_Å": 1.41, "bonded": "Mo to 4 Mo; N to 1 Mo (×3); H to 1 Mo"}, "after": {"eV_against_the_top_on_the_structures_mesh": -1.11, "parting_N15–H16_Å": 2.71, "bonded": "Mo to 4 Mo; N to 1 Mo (×3); H to 4 Mo"}}, "at_the_top": {"bonds_to_the_slab_Å": {"Mo1–Mo(s)": [2.61, 2.75, 2.84, 3.37], "N15–Mo(s)": [2.18], "H16–Mo(s)": [1.88], "N30–Mo(s)": [2.02], "N31–Mo(s)": [2.05]}, "own_bonds_Å": {"C2–C6": 1.53, "C6–C7": 1.54, "C6–C11": 1.54, "Mo1–N15": 1.94, "C6–N15": 1.48, "C17–C21": 1.54, "C21–C22": 1.54, "C21–C26": 1.54, "Mo1–N30": 1.94, "C21–N30": 1.46, "Mo1–N31": 1.92}, "bader_charge_e": -1.16, "bader_charges_e": {"Mo1": 1.36, "C2": 0.01, "C6": 0.36, "C7": 0.01, "C11": -0.03, "N15": -1.08, "C17": 0.01, "C21": 0.38, "C22": 0.02, "C26": 0.01, "N30": -1.17, "N31": -1.24}, "work_function_eV": {"clean": 4.16, "with_it": 3.4}, "d_band_centre_of_the_bonded_atoms_when_clean_eV": -0.31, "largest_move_of_a_slab_atom_Å": 0.22, "wavenumbers_cm-1": "1233i 46 58 69 74 77 97 124 139 175 182 196 203 222 225 233 249 269 277 281 294 328 336 350 360 388 396 433 448 471 487 499 509 598 619 677 681 753 773 778 874 875 890 899 921 929 945 981 983 1000 1009 1010 1147 1158 1186 1191 1192 1202 1279 1288 1325 1334 1351 1357 1402 1406 1416 1420 1424 1426 1428 1436 1442 1444 1449 1469 1489 2751 2756 2879 2913 2927 2933 2955 2963 2967 2980 2993 2997 3000 3004 3007 3009 3011 3018 3380", "structure_Å": "Mo1 0.00 0.00 1.77; C2 1.91 -0.96 4.22; H3 2.53 -1.34 5.05; H4 1.36 -0.08 4.58; H5 1.19 -1.74 3.94; C6 2.80 -0.58 3.02; C7 3.81 0.49 3.45; H8 4.46 0.78 2.61; H9 4.45 0.13 4.27; H10 3.28 1.40 3.79; C11 3.54 -1.84 2.54; H12 4.29 -1.54 1.77; H13 4.13 -2.31 3.34; H14 2.82 -2.59 2.17; N15 1.93 -0.05 1.95; H16 2.89 0.52 1.09; C17 0.29 3.66 3.19; H18 1.19 3.07 3.38; H19 0.45 4.24 2.26; H20 0.14 4.37 4.01; C21 -0.93 2.74 3.01; C22 -1.19 1.94 4.30; H23 -2.04 1.27 4.16; H24 -1.39 2.61 5.15; H25 -0.30 1.34 4.55; C26 -2.18 3.59 2.70; H27 -1.96 4.26 1.84; H28 -3.05 2.95 2.48; H29 -2.43 4.26 3.54; N30 -0.67 1.81 1.91; N31 -0.74 -1.76 1.92; H32 -1.32 -2.27 2.60; Mo(s) -2.63 -0.07 -0.33; Mo(s) 1.69 -0.09 -0.22; Mo(s) -0.58 -2.06 -0.09; Mo(s) -0.54 1.93 -0.11"}}, "notes": ["Whatever has over nine atoms other than H is in a wider cell than the rest. Each energy is taken against its own cell's clean slab."], "run_times": ["a search for a fragment's poses with the learned potential PET-MAD (194 atoms): 1,898 s on 16 vCPUs (AMD EPYC).", "a search for a step's saddles with the learned potential PET-MAD (194 atoms): 1,741 s on 16 vCPUs (AMD EPYC).", "rev-vdW-DF2 search for a saddle and its ends in our DFT code, with the learned potential PET-MAD choosing the steps, 2 runs (194 atoms): 4,085 to 6,441 s each on 16 vCPUs (AMD EPYC, Intel Xeon).", "rev-vdW-DF2 relaxation of a slab in our DFT code (162 atoms): 446 s on 16 vCPUs (Intel Xeon).", "rev-vdW-DF2 single point on a slab in our DFT code, with a search for lower electronic states, 3 runs (162 to 194 atoms): 199 to 1,154 s each on 16 vCPUs (AMD EPYC, Intel Xeon).", "r²SCAN+rVV10 single point on a slab in our DFT code, with a search for lower electronic states, 2 runs (162 to 194 atoms): 519 to 1,051 s each on 16 vCPUs (Intel Xeon).", "optB88-vdW single point on a slab in our DFT code, with a search for lower electronic states, 2 runs (162 to 194 atoms): 121 to 221 s each on 16 vCPUs (AMD EPYC, Intel Xeon).", "RPBE single point on a slab in our DFT code, with a search for lower electronic states, 2 runs (162 to 194 atoms): 101 to 179 s each on 16 vCPUs (Intel Xeon).", "searches for saddles and their ends with a learned potential, and not DFT (194 atoms): 22 s on one shared H100.", "rev-vdW-DF2 force constants of an adsorbate by finite differences in our DFT code, 6 runs (194 atoms): 1,575 to 6,111 s each on 16 vCPUs (AMD EPYC, Intel Xeon)."]}